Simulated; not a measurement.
{"formula": "Rb2TeBr6", "space_group": "Fm-3m", "property": "relaxed structure and ground state", "method": {"name": "r²SCAN", "program": "ABINIT 10.8.3", "in_general": "The crystal is relaxed with density functional theory in ABINIT, a plane-wave PAW code, using r²SCAN, a meta-GGA functional, with spin. DFT starts from a learned potential's guess (PET-MAD or PET-OMat) where that lies near the starting structure, and from the starting structure too where the guess goes far. A few collinear magnetic orders are tried wherever a moment survives, and the relaxation keeps the starting symmetry unless such an order lowers it. All this is at 0 K, for perfectly ordered crystals, without zero-point energy, spin–orbit coupling, a Hubbard U or long-range dispersion forces. ABINIT's PAW files are the JTH set, which was made with PBE."}, "structure": {"cell": {"a": 10.88}, "sites": [["Rb", "8c", 0.25, 0.25, 0.25], ["Te", "4a", 0, 0, 0], ["Br", "24e", 0.2498, 0, 0]], "relaxed_in": "r²SCAN", "starting_structure": "a calculated one from the Materials Project", "before_relaxation": {"space_group": "Fm-3m", "cell": {"a": 11.128}, "sites": [["Rb", "8c", 0.25, 0.25, 0.25], ["Te", "4a", 0, 0, 0], ["Br", "24e", 0.2457, 0, 0]]}}, "values": {"volume_Å3_per_atom": 35.77, "density_g_per_cm3": 4.01, "formation_energy_eV_per_atom": -1.183, "band_gap_eV": 2.13, "least_direct_gap_eV": 2.4, "magnetic_order": "none"}, "notes_on_the_results": {"notes": ["Relaxed Rb₂TeBr₆: space group Fm-3m, 9 atoms in the primitive cell, 35.77 Å³ per atom, 4.01 g/cm³", "Neighbours: Rb has 12 Br at 3.85 Å [RbBr₁₂ cuboctahedron]. Te has 6 Br at 2.72 Å [TeBr₆ octahedron]. Br has 1 Te at 2.72 Å and 4 Rb at 3.85 Å.", "Formation energy: −1.183 eV per atom, from bcc Rb (space group Im-3m), trigonal Te (space group P3_121) and solid Br₂ (space group Cmce).", "Magnetism: no moments survive from a start with parallel spins.", "Band gap (r²SCAN): 2.13 eV, indirect, from W to L. The least direct gap is 2.40 eV, at L."]}, "run_times": {"this_calculation": ["The learned potential PET-MAD, first guess at the structure, which DFT may not use (9 atoms): 13 s on 4 vCPUs (AMD EPYC).", "ABINIT, r²SCAN single point (9 atoms, 16 k-points, spin-polarised, light settings): 2.0 min on 16 vCPUs (AMD EPYC).", "The learned potential PET-OMat, finite-difference Hessian to precondition DFT's relaxation, 2 runs (9 atoms): 8 to 10 s each on 4 vCPUs (AMD EPYC).", "ABINIT, r²SCAN relaxation, 2 runs (9 atoms, 3 steps): 5.4 min (16 k-points) and 7.2 min (4×4×4 k-mesh) on 16 vCPUs (AMD EPYC).", "ABINIT, r²SCAN single point with band energies (9 atoms, 3×3×3 k-mesh, bands at 33 k-points): 3.5 min on 16 vCPUs (AMD EPYC).", "Together these used 4.9 vCPU-hours."]}}